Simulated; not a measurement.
{"material": "amorphous Sm₀.₇B₀.₃O₁.₅ on GaN", "family": "amorphous insulators on GaN and silicon carbide", "design": {"channel": "GaN", "host": "Sm", "guest": "B", "share": 0.3, "nitrogen": 0}, "what": "band alignment of amorphous Sm₀.₇B₀.₃O₁.₅ on GaN(0001)", "method": "The line-up is the mean of 10 stacks in r²SCAN, and the insulator's edges are the median of 6 vibrating cells in dielectric-dependent PBE0. All were quenched with the learned potential PET-MAD. The channel's edges are HSE06's, with spin–orbit coupling. The code is our DFT code, but for the channel's lattice and spin–orbit shift and the permittivity, which are VASP's. The interfaces are abrupt, with no interlayer. A stack has a gap if r²SCAN gives it over 0.3 eV at its one k-point. The others are averaged in, and the barriers are unsound if they are the majority. The optical permittivity is from r²SCAN in VASP.", "check_against_measurements": {"summary": "Barriers for holes were compared with 18 photoemission values from three groups, mostly of simple oxides on GaN. A change of insulator within one group's values was 0.63 eV off, against 1.03 eV for predicting no change, but among the metal oxides alone it was hardly better than predicting no change. Barriers for electrons failed the same check (1.6 eV off, no better than no change), and oxynitrides, the interface's own dipole and the other properties are unchecked.", "properties": {"barrier for holes": {"bar": "missed, with an error in a change of 0.63 eV, where 0.5 was allowed and predicting no change gives 1.03", "least_change_taken_as_resolved": "0.65 eV"}}, "failed": {"barrier for electrons": "an error in a change of 1.63 eV, against a bar of 0.50 and 1.60 for predicting no change"}}, "known_limit": "Against 12 measured cases on GaN and SiC, ten of this method's conduction edges were within about 0.8 eV, as often high as low. MgO's was about 3 eV too low, and that of an oxide of Al and Ti 1.5 eV too high. So a change in the barrier for electrons between insulators was no better than predicting none. Where our DFT code holds a lanthanide's 4f shell in the core, it uses pslibrary's PAW files with an added f projector. That projector was set by agreement with VASP, so a repeat in VASP isn't wholly independent.", "caveats": ["The learned potential treated Sm as Y. DFT has Sm with its 4f shell in the core, so the edges leave out any 4f levels.", "By our own rule, a cell is partly crystallised if its cations' strongest Bragg peak is over half a perfect crystal's. Glassy ones have 0.15 to 0.4 of it, and some lie between.", "The hybrid's gaps of these glasses can miss those of real films by about 2 eV either way. Silica's is 9.9 eV against a measured 8.9 (Afanas'ev and Stesmans, 2000), and MgO's barriers on GaN are 2.3 eV for holes and 0.1 for electrons, against a measured 1.2 and 2.8 (Supardan and colleagues, 2019)."], "percent_of_stacks_with_a_gap": 100.0, "channel_gap_ev": 3.154, "values": {"electron_barrier_ev": 1.874, "hole_barrier_ev": 1.092, "insulator_gap_ev": 6.12, "density_g_cm3": 6.052, "optical_permittivity": 3.505}, "standard_errors_of_sampling": {"electron_barrier_ev": 0.126, "hole_barrier_ev": 0.116, "insulator_gap_ev": 0.106, "density_g_cm3": 0.062, "optical_permittivity": 0.035}, "partly_crystallised_but_counted_with_the_rest": {"stacks": "0 of 10", "cells_of_the_glass": "0 of 6"}, "definitions": "The barrier for holes is the channel's valence edge less the insulator's, and that for electrons is the insulator's conduction edge less the channel's. By our own rule, the glass's valence edge passes over one filled level for every 20 anions, which in oxides usually puts it 0.2 to 0.7 eV under the highest, and with nitrogen can put it further. Its conduction edge passes over up to as many empty levels that are spread over fewer than ten atoms.", "run_times": ["r²SCAN and HSE06 on the channel's crystal in our DFT code (4 atoms): 11 s on 16 vCPUs (Intel Xeon).", "melt, quench and vibrations of the glass with PET-MAD, 6 runs (100 atoms): 1,105 to 3,260 s each on 4 vCPUs (AMD EPYC, Intel Xeon).", "r²SCAN relaxation of the glass in our DFT code, 6 runs (100 atoms): 294 to 645 s each on 16 vCPUs (AMD EPYC, Intel Xeon).", "levels of the glass in our DFT code, once with HSE06 and twice with dielectric-dependent PBE0, 6 runs (100 atoms): 169 to 279 s each on 16 vCPUs (AMD EPYC, Intel Xeon).", "melt and quench of the insulator on the channel with PET-MAD, 10 runs (287 atoms): 917 to 2,361 s each on 16 vCPUs (AMD EPYC, Intel Xeon).", "r²SCAN relaxation of the stack in our DFT code, 10 runs (377 atoms): 479 to 1,450 s each on 16 vCPUs (AMD EPYC, Intel Xeon)."]}